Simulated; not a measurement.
{"formula": "C15H15FN2O3", "space_group": "P-1", "property": "refractive index and optical absorption", "method": {"name": "r²SCAN+rVV10 by independent particles, moved to HSE06's gap, without excitons, local fields, phonons or spin–orbit coupling", "program": "dft", "known_error": "In our tests on three crystals of molecules or rare-gas atoms the refractive index was 6 to 9% too high, partly because their relaxed cells are denser than the measured ones."}, "notes": ["Local fields, which are strong in a molecule or a molecular ion, would lower the index most along its bonds, and can halve the birefringence, though they hardly changed a carbonate's.", "The onsets rest on HSE06's gap, which is too narrow in such crystals, and leave out excitons, which lower a real edge and so take back much of that error, or reverse it. In our two tests, that gap lay 0.3 and 0.4 eV above the measured edge of absorption.", "Coordinates of k are in the reciprocal axes of the conventional cell.", "The remaining notes are on the crystal's structure and ground state.", "In a crystal of molecules, the gap in r²SCAN+rVV10 was typically 35 to 45% narrower than by G₀W₀ in our tests."], "values": {"refractive_index_at_long_wavelengths": 1.71, "electronic_permittivity": 2.91, "refractive_index_at_589_nm": 1.74, "refractive_index_at_589_nm_by_polarisation": {"at 21° from b": 1.63, "at 36° from c": 1.74, "at 49° from a": 1.85}, "birefringence_at_long_wavelengths": 0.178, "birefringence_at_589_nm": 0.217, "abbe_number": 25, "onset_of_direct_absorption_at_1_per_μm_eV": 4.27, "onset_above_band_gap_eV": 0.05, "onset_of_direct_absorption_at_10_per_μm_eV": 4.44, "direct_absorption_at_589_nm_per_μm": 0, "efficiency_of_an_ideal_solar_cell_0.5_μm_thick_by_direct_absorption_percent": 0.0}, "structure": {"cell": {"a": 5.825, "b": 10.773, "c": 11.708, "alpha": 106.16, "beta": 101.37, "gamma": 106.04}, "sites": [["C", "2i", 0.0087, 0.1849, 0.0919], ["C", "2i", 0.0281, 0.3905, 0.2652], ["C", "2i", 0.1707, 0.76, 0.1799], ["C", "2i", 0.1904, 0.6722, 0.9598], ["C", "2i", 0.244, 0.8882, 0.2958], ["C", "2i", 0.2595, 0.7991, 0.0757], ["C", "2i", 0.2723, 0.4993, 0.3257], ["C", "2i", 0.2687, 0.2987, 0.5488], ["C", "2i", 0.3063, 0.3841, 0.669], ["C", "2i", 0.3171, 0.588, 0.4475], ["C", "2i", 0.3836, 0.995, 0.7646], ["C", "2i", 0.4522, 0.3099, 0.4885], ["C", "2i", 0.4612, 0.5142, 0.2675], ["C", "2i", 0.4567, 0.1233, 0.8802], ["C", "2i", 0.4746, 0.0322, 0.6607], ["H", "2i", 0.0315, 0.2953, 0.8548], ["H", "2i", 0.1288, 0.9738, 0.0802], ["H", "2i", 0.1435, 0.9558, 0.2757], ["H", "2i", 0.1848, 0.8579, 0.3699], ["H", "2i", 0.1565, 0.3718, 0.7114], ["H", "2i", 0.1811, 0.9434, 0.7334], ["H", "2i", 0.1713, 0.5753, 0.4924], ["H", "2i", 0.2584, 0.6881, 0.201], ["H", "2i", 0.3667, 0.1947, 0.8597], ["H", "2i", 0.3754, 0.0953, 0.6292], ["H", "2i", 0.411, 0.2423, 0.3934], ["H", "2i", 0.4298, 0.4471, 0.1735], ["H", "2i", 0.3986, 0.0966, 0.9564], ["H", "2i", 0.4275, 0.9388, 0.5803], ["H", "2i", 0.4625, 0.9207, 0.7881], ["O", "2i", 0.1336, 0.6385, 0.6861], ["O", "2i", 0.1397, 0.145, 0.1586], ["O", "2i", 0.2649, 0.5765, 0.9491], ["N", "2i", 0.0263, 0.688, 0.8664], ["N", "2i", 0.1228, 0.878, 0.0286], ["F", "2i", 0.0438, 0.1999, 0.4874]], "relaxed_in": "r²SCAN+rVV10", "starting_structure": "a measured one from the Crystallography Open Database"}, "ground_state": {"method": "r²SCAN+rVV10", "program": "dft", "energy_above_hull_meV_per_atom": 196, "magnetic_order": "none"}, "notes_on_the_results": {"notes": ["Every transition is moved up by 0.91 eV, which makes the least direct gap 4.23 eV, as in HSE06. That is also its band gap, to within 0.02 eV.", "The transition across r²SCAN+rVV10's least direct gap, at the zone-boundary point k = (0.5, −0.5, 0), is weak: its Kane energy 2|p|²/m is 0.09 eV, as a mean over polarisations. The first transition at that point whose mean Kane energy is 1 eV or more lies 0.44 eV higher.", "Some polarisation reaches 1 per μm at 4.23 eV, and at 4.70 eV all of them do, a spread of 0.47 eV. The first polarisation lies at 48° from c and the last at 32° from b, 80° apart.", "Up to 11 eV, the mean ε₂, smoothed by 0.1 eV, has peaks of 2.9 at 4.6 eV, 2.4 at 6.2 eV, 2.6 at 7.6 eV and 1.1 at 9.1 eV.", "The remaining notes are on the crystal's structure and ground state.", "Its volume ends 7% smaller than in the measured structure from which it began. The calculation leaves out thermal and zero-point expansion."]}, "run_times": {"this_property": ["HSE06 single point with band energies (72 atoms, 12 k-points, bands at 5 k-points): 45 s on 32 vCPUs (Intel Xeon).", "r²SCAN+rVV10 single point with independent-particle optics (72 atoms, 30 k-points, 274 bands, k·p interpolation between the k-points): 72 s on 16 vCPUs (Intel Xeon).", "r²SCAN+rVV10 single point with independent-particle optics (72 atoms, 30 k-points, 1 k-point for the optics, 98 empty bands): 62 s on 16 vCPUs (Intel Xeon).", "Together these used 60 vCPU-minutes."]}}